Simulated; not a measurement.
{"formula": "CsUSeS", "space_group": "R3m", "property": "optical response and colour of a metal", "method": {"name": "r²SCAN+rVV10", "program": "dft", "known_error": "In our tests on 21 metals, its reflectance near 633 nm missed the measured one by 4 percentage points in the median, but by 19 to 28 in copper, TiN and AuAl₂, and in an earlier test by 38 in VN."}, "notes": ["The spectrum is that of independent particles, without local fields or spin–orbit coupling. The free electrons' damping isn't calculated, but taken as 0.1 eV. The transitions between bands are smeared by 0.1 eV, and their lifetimes, which would smooth peaks and dips, are left out.", "A reflectance is a flat surface's at normal incidence, and the colour is that of its mirror reflection in daylight. They and ε are means over polarisations. The film is free-standing and has that mean ε, and the sunlight is AM1.5G. The sphere is far smaller than the wavelength, and a value for a range is a mean over photon energy. The dip is the lowest clear local minimum from 390 to 750 nm, and its place is only rough.", "The remaining notes are on the crystal's structure and ground state.", "A partly filled 5f shell has several states in r²SCAN, and a calculation can end in one that is up to 0.1 eV per atom above the lowest, with another gap and another ranking of the magnetic orders.", "The ground state's moments on uranium are the spins alone, without the orbital moments that spin–orbit coupling brings. The real moments on uranium, and their order, may be quite different, or they may vanish.", "r²SCAN puts the filled 5f levels of uranium too high and the empty ones too low, which can close a gap, and then makes its magnetic order unreliable.", "r²SCAN+rVV10 can give a metal moments that are too large, or that the real one lacks, and can choose the wrong order."], "caution": "Some of these results are doubtful; see the notes after them.", "structure": {"cell": {"a": 4.194, "c": 25.001}, "sites": [["Cs", "3a", 0, 0, 0], ["U", "3a", 0, 0, 0.1737], ["Se", "3a", 0, 0, 0.773], ["S", "3a", 0, 0, 0.5669]], "relaxed_in": "r²SCAN+rVV10", "starting_structure": "a calculated one from the Alexandria database"}, "values": {"unscreened_plasma_energy_of_free_electrons_eV": null, "polarisation_of_plasmon_and_onset": "none, as they are those of the mean ε", "lowest_plasmon_eV": null, "interband_onset_eV": null, "reflectance_percent": {"450 nm": 16, "550 nm": 12, "633 nm": 11, "650 nm": 11}, "permittivity_at_633_nm": {"ε1": 3.6, "ε2": 1.2}, "dip_in_reflectance": {"wavelength_nm": 650, "reflectance_percent": 11}, "interband_ε2": {"0.5 eV": 8.7, "0.75 eV": 6.1, "1 eV": 3.5, "1.25 eV": 2.3, "1.5 eV": 2.7, "2 eV": 1.1, "3 eV": 0.43, "5 eV": 4.8}, "colour_CIELAB": {"L*": 42, "a*": 1, "b*": -9, "C*": 9}, "sunlight_absorbed_by_an_opaque_piece_percent": 81, "daylight_through_a_10_nm_film_percent": 89, "width_of_hyperbolic_range_eV": 0.0, "absorption_of_a_small_sphere_in_water_um2_per_um3": {"400 to 700 nm": 3.0, "700 to 1350 nm": 8.2}, "mean_interband_ε2_from_800_to_2500_nm": 4.2}, "ground_state": {"method": "r²SCAN+rVV10", "program": "dft", "energy_above_hull_meV_per_atom": 21, "magnetic_order": "ferromagnetic", "kind_of_order_is_decided_in_this_method": false}, "notes_on_the_results": {"notes": ["In this method it is a semimetal, whose few free carriers depend on how the Fermi level is smeared. Their plasma energy comes out about 0.7 eV (0.9 across c and 0.2 along c), which is too rough to count as a value, and the plasmon gets none either.", "Up to 8 eV, the mean ε₂ of the transitions between bands has local peaks of 4.5 at 3.8 eV, 5.2 at 4.5 eV and 7.6 at 6.7 eV. It is already over 1 at 0.3 eV, the lowest energy that is looked at, so no onset is given. But it falls under 1 higher up. Counting only energies below 5 eV, it stays there longest from 2.10 eV, and that stretch ends at 3.17 eV.", "At 633 nm, depending on the polarisation, it reflects 9% across c and 16% along c, a contrast of 7 points.", "Between 0.5 and 5 eV, a small sphere of it in water absorbs with its most prominent peak at 1.68 eV, where its cross-section for each volume is 10 μm² per μm³ and ε is 2.1 + 3.2i for the polarisation that absorbs most. By 5 eV that cross-section has risen further, to 31. The sphere's plasmon needs ε₁ near −3.5 and a small ε₂.", "From 0.3 eV, the lowest energy that is looked at, to 0.93 eV, ε₁ is negative for one polarisation and positive for another. But to count as hyperbolic it has to be larger in size than ε₂ in both, and no such range is 0.05 eV wide. Within that stretch it comes nearest at 0.36 eV, where ε is −12 + 24i across c and 4.5 + 2.2i along c.", "These are the figures of the magnetic order that is given, and can change much with that order. The plasma energy and colour can be far off if the moments are false. Correlation, which makes the electrons of a narrow f band heavier, is left out, so the real plasma energies are probably lower. r²SCAN+rVV10 misplaces the f levels of uranium, so the transitions from or to them are unreliable.", "The remaining notes are on the crystal's structure and ground state.", "The magnetic order is undecided, since the lowest states are too close to rank with confidence.", "The ground state's bands, in r²SCAN+rVV10, touch or overlap only slightly, and that functional can close a real gap.", "Spin–orbit coupling takes the ground state's density of states at the Fermi level from 0.11 to 0.14 per eV per atom."]}, "run_times": {"this_property": ["r²SCAN+rVV10 single point with independent-particle optics (4 atoms, 2,048 k-points, 47 empty bands, k·p interpolation between the k-points, spin-polarised): 22 min on 16 vCPUs (Intel Xeon)."]}}